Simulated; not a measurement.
{"formula": "Sm3Co6Sn5", "space_group": "Immm", "property": "orbital make-up of the electronic states", "method": {"name": "r²SCAN, with Löwdin's projections of the states", "program": "our DFT code", "known_error": "In our tests on 61 crystals, our DFT code and VASP agreed within 0.05 eV on a centre and 1 point on a share nine times in ten, but another choice of orbitals often changes a share by 10 to 60% of itself, and typically moves a centre by 0.1 eV, or by 0.3 for an early metal's d and 0.7 for a metal's p."}, "notes": ["Our DFT code projects the states on free atoms' orbitals, made orthogonal by Löwdin's method, and our own script averages over energy, so counts and shares are approximate.", "A shell's centre is the mean energy of the middle 80% of its filled states, over all its element's atoms, and its marks are the means around their 10% and 90% points. Its count includes its share of the bonds, so a formally empty shell has one too.", "Energies are from the Fermi level, and states are counted down to −12 eV, or −17 for Sm 5d, Sn 5s and Sn 5p. A shell may have gaps between its marks, so its centre is a mean and needn't be a level. Weight in a distant band can pull a mark far out, and the centre too.", "Densities of states are of both spins, and are converged to about 5%, except beside narrow peaks and in dips. Those at the Fermi level are averaged over about 0.1 eV, so beside a steep edge they take in its tail.", "The rest of the states lies in shells that aren't named, such as most elements' outer s, or in no orbital, as between the atoms. Most metals' empty p shells aren't projected on, so their neighbours' counts and shares take in part of that weight.", "The d shell of Sm is wide enough to take in part of the neighbours' states, so its weight in the filled states and at the Fermi level can be too high.", "These states are calculated without spin–orbit coupling, which would split Sn 5p.", "The remaining notes are on the crystal's structure and ground state.", "Sm is calculated as trivalent, with its 4f electrons held in the core, so their moment and levels are left out. Its PAW file is pslibrary's, regenerated with an added f projector that was set by agreement with VASP.", "r²SCAN puts the magnetic metals Cr, Fe and Co too low in energy beside many of their compounds, so one that has been made can seem unstable, most of all where that element is among its competing phases.", "The ground state's values with spin–orbit coupling are our DFT code's without it, plus the changes that VASP finds in r²SCAN, since our DFT code can't add it with our PAW files that hold 4f electrons in the core.", "r²SCAN can give a metal moments that are too large, or that the real one lacks, and can choose the wrong order."], "structure": {"cell": {"a": 4.268, "b": 9.911, "c": 12.644}, "sites": [["Sm", "2a", 0, 0, 0], ["Sm", "4i", 0, 0, 0.317], ["Co", "4h", 0, 0.207, 0.5], ["Co", "8l", 0, 0.2747, 0.1069], ["Sn", "2d", 0.5, 0, 0.5], ["Sn", "8l", 0, 0.3426, 0.3228]], "relaxed_in": "r²SCAN", "starting_structure": "a calculated one from the Materials Project"}, "values": {"filled_shells": {"Sm 5d": {"electrons_per_atom": 2.4, "centre_eV": -2.46, "lower_mark_eV": -6.9, "upper_mark_eV": -0.4}, "Co 3d": {"electrons_per_atom": 7.8, "centre_eV": -2.23, "lower_mark_eV": -3.9, "upper_mark_eV": -0.6}, "Sn 5s": {"electrons_per_atom": 1.4, "centre_eV": -7.89, "lower_mark_eV": -9.5, "upper_mark_eV": -3.5}, "Sn 5p": {"electrons_per_atom": 3.0, "centre_eV": -3.01, "lower_mark_eV": -5.8, "upper_mark_eV": -0.8}}, "states_at_the_fermi_level_per_eV_per_atom": 0.66, "mean_states_per_eV_per_atom_in_ranges_from_the_fermi_level": {"−1.5 to 0 eV": 0.94, "−0.3 to 0 eV": 0.72, "0 to 0.3 eV": 0.47, "0 to 1.5 eV": 0.68}, "shares_at_the_fermi_level_percent": {"Co 3d": 57, "Sm 5d": 20, "Sn 5p": 16, "Sn 5s": 2, "the rest": 6}, "states_at_the_fermi_level_per_eV_per_atom_of_its_element": {"Sm 5d": 0.6, "Co 3d": 0.87, "Sn 5s": 0.029, "Sn 5p": 0.3}}, "ground_state": {"method": "r²SCAN", "program": "our DFT code", "energy_above_hull_meV_per_atom": 83, "magnetic_order_without_4f_moments": "antiferromagnetic"}, "notes_on_the_results": {"notes": ["Within 1.5 eV of the Fermi level the density of states, per eV and atom and averaged over about 0.1 eV, is highest (1.18) at −1.15 eV. Within 1.5 eV of the Fermi level it is lowest (0.38) at +0.25 eV."]}, "run_times": {"this_property": ["Our DFT code, r²SCAN single point with density of states (28 atoms, 96 k-points, 630-point k-mesh for the density of states, spin-polarised): 10 min on 16 vCPUs (AMD EPYC)."]}}